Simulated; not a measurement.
{"formula": "K3AgCo2F9", "space_group": "C2/m", "property": "relaxed structure and formation energy", "method": {"name": "r²SCAN+U (U = 2.3 eV on Co)", "program": "dft", "known_error": "On oxides and halides with a U in our tests, it missed measured formation enthalpies by 0.03 eV per atom and volumes by 1% on average. Its competing phases and elements may have used any of our builds. Put on one zero, their energies agreed within 0.13 meV per atom in nine of ten, but about one magnetic run in fifty ended in another state."}, "notes": ["A learned potential took the relaxation's first steps, and DFT finished it. No distortion of lower symmetry was looked for, except any that an order of spins or orbitals brings, so the crystal may be unstable against one.", "The hull is built from a list of measured and predicted phases of these elements, in the same method. Most of those were relaxed by a learned potential and then loosely by DFT, which in a few left the potential's cell as it was.", "The energies of the metals with a U, and of O₂, F₂ and Cl₂, each have a shift that is fitted to measured formation enthalpies.", "In our tests on fluorides of Cr and Co, the method favoured the metal's higher valence by about 0.2 eV per metal atom, which bears on the energy above the hull.", "A label such as K1 counts that element's sites, in the structure's order.", "The formation energy is relative to bcc K, fcc Ag, Co's fitted energy and F₂'s fitted energy.", "Our list of phases has no other structure of this formula, so none was compared.", "Its gap is called direct or indirect in the zone of the magnetic cell, which is twice as large as the crystal's primitive cell and folds its bands.", "r²SCAN+U can choose the wrong magnetic order, or give one to a crystal that really has none."], "caution": "Some of these results are doubtful; see the notes after them.", "structure": {"cell": {"a": 10.242, "b": 5.799, "c": 7.25, "beta": 92.5}, "sites": [["K", "2a", 0, 0, 0], ["K", "4i", 0.3282, 0, 0.6702], ["Ag", "2c", 0, 0, 0.5], ["Co", "4i", 0.3389, 0, 0.1563], ["F", "2b", 0, 0.5, 0], ["F", "4e", 0.25, 0.25, 0], ["F", "4i", 0.1947, 0, 0.3271], ["F", "8j", 0.0707, 0.2556, 0.6892]], "relaxed_in": "r²SCAN+U (U = 2.3 eV on Co)", "before_relaxation": {"source": "a calculated one from the Alexandria database", "space_group": "P-3m1", "cell": {"a": 5.938, "c": 7.336}, "sites": [["K", "1a", 0, 0, 0], ["K", "2d", "1/3", "2/3", 0.3352], ["Ag", "1b", 0, 0, 0.5], ["Co", "2d", "1/3", "2/3", 0.8441], ["F", "3e", 0.5, 0, 0], ["F", "6i", 0.1757, 0.8243, 0.685]]}}, "values": {"formation_energy_eV_per_atom": -2.472, "energy_above_hull_meV_per_atom": 16, "band_gap_eV": 0.23, "gap_is_direct": false, "least_direct_gap_eV": 0.33, "density_g_per_cm3": 3.97, "volume_Å3_per_atom": 14.34, "magnetic_order": "antiferromagnetic", "kind_of_order_is_decided_in_this_method": true, "net_moment_μB_per_formula_unit": 0.0, "dimensions_of_bonding": 3, "is_polar": false, "nearest_neighbours_Å": {"Co–F": 1.97, "Ag–F": 2.13, "K–F": 2.79}, "neighbours": {"K1": "12 F at 2.82 to 3.03 Å [KF₁₂ cuboctahedron]", "K2": "12 F at 2.79 to 3.18 Å [KF₁₂ cuboctahedron]", "Ag": "6 F (4 at 2.13 and 2 at 2.40 Å) [AgF₆ octahedron, uneven bonds, angles 86 to 94°]", "Co": "6 F at 1.97 to 2.04 Å [CoF₆ octahedron]", "F1 and F2": "2 Co at 2.03 to 2.04 Å (180° apart) and 4 K at 2.90 to 2.94 Å", "F3": "1 Co at 1.97 Å, 1 Ag at 2.40 Å (Co–F–Ag 172°) and 4 K (1 at 2.79, 2 at 2.91 and 1 at 3.03 Å)", "F4": "1 Co at 2.01 Å, 1 Ag at 2.13 Å (Co–F–Ag 171°) and 4 K at 2.82 to 3.18 Å"}, "shortest_distances_of_other_pairs_Å": {"K–Co": 3.52, "K–Ag": 3.53}, "lowest_mixture_of_other_formulas": [{"formula": "K2CoF5", "space_group": "C2/m", "share_of_atoms": 0.533, "formation_energy_eV_per_atom": -2.688, "structure_is_by_analogy": true}, {"formula": "KCoF3", "space_group": "Pm-3m", "share_of_atoms": 0.333, "formation_energy_eV_per_atom": -2.694, "structure_is_from": "the Materials Project"}, {"formula": "AgF", "space_group": "P6_3/mmc", "share_of_atoms": 0.133, "formation_energy_eV_per_atom": -1.169, "structure_is_from": "our own calculations"}], "energy_above_that_mixture_meV_per_atom": 16}, "notes_on_the_results": {"notes": ["The crystal's relaxation began in space group P-3m1 with 15 atoms in the primitive cell, and didn't keep that symmetry.", "Through its 6 F, Ag shares corners with 6 Co. Through its 6 F, Co shares corners with 3 Ag and 3 Co (Co–F–Co 180°). That count leaves out K.", "The AgF in the mixture lies 20 meV per atom below a measured form, which is in space group Fm-3m (COD 9008598).", "Against the structure on which the magnetic orders were first compared, the lowest one's relaxation strains the crystal by up to 2.8% and shifts atoms by up to 0.22 Å.", "Occupations of the d shells' natural orbitals, out of 1 for each spin, with U = 2.3 eV on Co: Co, majority 1.00 × 3, 0.97 × 2 and minority 1.00 × 2, 0.10, 0.09, 0.04.", "The electrons with a U may settle in several states, and this is the lowest that a search found in this cell.", "The crystal has moments on Ag, which has no U, and in our tests on such compounds so narrow a gap in r²SCAN+U was typically a seventh of HSE06's."]}, "run_times": {"relaxation_and_ground_state": ["The learned potential PET-OMat, first guess at the structure, which DFT may not use (15 atoms): 16 s on 4 vCPUs (Intel Xeon).", "r²SCAN+U single point, 2 runs (15 atoms, spin-polarised): 59 s (4×4×4 k-mesh) and 96 s (144 k-points, light settings) on 4 vCPUs (Intel Xeon).", "r²SCAN+U single point (30 atoms, 72 k-points, spin-polarised, light settings): 22 s on 16 vCPUs (Intel Xeon).", "r²SCAN+U search for the lowest filling of the orbitals, 3 runs (spin-polarised, light settings): from 46 s (30 atoms, 8 k-points) to 11 min (15 atoms, 18 k-points) on 4 vCPUs (Intel Xeon), summing to 21 min.", "r²SCAN+U single point, 13 runs: from 17 s (15 atoms, 144 k-points, light settings) to 93 s (15 atoms, 4×4×4 k-mesh, spin-polarised) on 4 vCPUs (Intel Xeon), summing to 10 min.", "r²SCAN+U single point, 15 runs (spin-polarised): from 11 s (30 atoms, 72 k-points, light settings) to 4.7 min (60 atoms, 96 k-points, light settings) on 16 vCPUs, summing to 16 min.", "r²SCAN+U relaxation, 6 runs (spin-polarised): from 23 s (30 atoms, 144 k-points, 4 steps) to 96 s (30 atoms, 90 k-points, 5 steps) on 16 vCPUs, summing to 4.6 min.", "r²SCAN+U single point with band energies, 3 runs (30 atoms, 288 k-points, spin-polarised): from 2.5 min (bands at 20 k-points) to 4.2 min (bands at 117 k-points) on 16 vCPUs (Intel Xeon), summing to 9.9 min.", "Together these used 10 vCPU-hours."]}}